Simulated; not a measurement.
{"formula": "Sr3YMg4", "space_group": "P4/mmm", "property": "surface energy and work function", "of": {"face": "(1 0 0)", "terminations": ["Sr3Y, with 4 Mg at 2.03 Å beneath it as cut", "4 Mg, with Sr3Y at 2.03 Å beneath it as cut"]}, "method": {"name": "r²SCAN on a slab", "program": "dft", "known_error": "In our r²SCAN tests on four faces of Fe and Ni, work functions were 0.25 to 1.0 eV too low, and Fe's mean surface energy matched measurement; other magnets' are untested."}, "notes": ["The slab was started in the crystal's magnetic order, and no other was tried at the face.", "The surface stress is rough: in our test on one face of a metal, it went from 0.8 to 1.9 N/m with the mesh and the thickness.", "The cut breaks 17.7 Sr–Mg (3.59 to 3.64 Å), 5.9 Y–Mg (3.34 Å) and 4.4 Sr–Sr (4.05 Å) bonds per nm², for the two new faces together.", "The slab's two sides differ, so its energy and stress are their means, and any pair of numbers is in the order of the terminations.", "The slab is bare and stoichiometric. A learned potential (PET-OMat) chose its cut and starting positions, from which r²SCAN relaxed it, with its middle held. A reconstruction may have been missed, and no other thickness was tried."], "caution": "The crystal's structure or ground state is in some doubt; see the notes after the results.", "values": {"mean_surface_energy_J_per_m2": 0.69, "work_function_eV": [2.7, 3.38], "mean_tensile_surface_stress_averaged_over_directions_N_per_m": 0.5, "outer_atoms_move_out_from_slab_middle_A": [{"Sr": 0.02, "Y": -0.34}, {"Mg": {"least": -0.09, "greatest": 0.14}}]}, "structure": {"cell": {"a": 4.054, "c": 16.708}, "sites": [["Sr", "1a", 0, 0, 0], ["Sr", "2g", 0, 0, 0.2632], ["Y", "1b", 0, 0, 0.5], ["Mg", "2h", 0.5, 0.5, 0.1298], ["Mg", "2h", 0.5, 0.5, 0.3978]], "relaxed_in": "r²SCAN", "starting_structure": "a calculated one from the Alexandria database", "slab": {"atoms": 24, "thickness_A": 12.2, "surface_cell": {"a": 4.05, "b": 16.71, "gamma": 90.0}}}, "ground_state": {"method": "r²SCAN", "program": "dft", "energy_above_hull_meV_per_atom": 41, "magnetic_order": "ferromagnetic", "kind_of_order_is_decided_in_this_method": false}, "notes_on_the_results": {"notes": ["Another cut of this face gives 0.71 J/m², as the mean of its two sides.", "Another cut of this face gives 0.72 J/m².", "The remaining notes are on the crystal's structure and ground state.", "The magnetic order is undecided, since a rougher run with opposed spins, which are slight within the atomic spheres, ended near or below parallel spins and wasn't followed up. DFT often gives a metal weak moments that the real one lacks, so this one's may not be real."]}, "run_times": {"this_property": ["The learned potential PET-OMat, first guess at the structure, which DFT may not use (8 atoms): 11 s on 4 vCPUs (AMD EPYC).", "The learned potential PET-OMat, screening and relaxations of candidate slabs, 3 runs (at most 96 atoms): from 40 s (1 face) to 3.8 min (15 faces) on 16 vCPUs (AMD EPYC), summing to 5.5 min.", "r²SCAN relaxation in a fixed cell, 9 runs (spin-polarised, cell with vacuum): from 17 s (8 atoms, 81 k-points, 3 steps) to 7.2 min (48 atoms, 18 k-points, 5 steps) on 16 vCPUs, summing to 27 min.", "r²SCAN single point, 2 runs (8 atoms, 196 k-points, spin-polarised, cell with vacuum): 2.8 min each on 4 vCPUs (Intel Xeon).", "r²SCAN single point, 10 runs (spin-polarised): from 16 s (8 atoms, 784 k-points) to 8.6 min (24 atoms, 56 k-points, cell with vacuum) on 16 vCPUs, summing to 38 min.", "Together these used 19 vCPU-hours.", "These runs were for 8 cuts of its faces together."]}}